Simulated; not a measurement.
{"property": "adsorption energy", "adsorbate": "SF6", "adsorbate_name": "sulfur hexafluoride", "adsorbate_formula": "F6S", "surface": "bare Pt(111)", "series": ["Adsorption of fluorinating gases on bare Pt(111), changing the gas", "Adsorption of the compounds MF6 on bare Pt(111), changing the central atom M", "Adsorption of SF6 on the close-packed faces of bare metals, changing the metal"], "definition": "The energy of the slab with one adsorbate, less those of the relaxed clean slab and the free adsorbate, so that a negative one means binding. It has no zero-point, thermal or spin–orbit term.", "method": "Plane-wave PAW DFT, with a dipole correction and Gaussian smearing of 0.2 eV, extrapolated to none. r²SCAN+rVV10 relaxed the slabs at a cutoff of 570 eV with a Γ-centred 3×3 mesh. rev-vdW-DF2 and vdW-DF2 each relaxed the lowest structure and its references again, with no search of its own (so a looser form may be lower in it) and with the slab scaled to its own lattice, at 510 eV (570 for vdW-DF2). The free adsorbate is in a box, at Γ with 0.01 eV of smearing. The DFT code's cutoffs are the middle of a smooth edge, and its single points have its search for lower electronic states. The slab's runs have no spin.", "slab": "The slab was cut from the bulk crystal, with 4 atomic layers. The lowest 2 are held at the bulk's places. Its cell has 64 Pt, and one adsorbate on one side, which is 0.94 per nm².", "search": "The learned potential PET-MAD with D3 and another learned potential proposed poses from 240 starts and 48 further moves. DFT took a few steps in 10 trials, and went on to relax 4. The search was for the whole molecule, and didn't look for its reactions, whose products may lie much lower. Starts were put in contact, so a barrier may lie between the gas and a structure here.", "known_errors": "Against 16 measured energies of NH₃ and small organic molecules on Cu, Ag, Au and Pt, r²SCAN+rVV10 failed our check. It missed them by 0.22 eV on average (31% of their mean), always binding too strongly, and changes between like cases by 0.22 eV (42%). The other methods' errors in the energies were 11% in rev-vdW-DF2, 34% in vdW-DF2 and 55% in RPBE (4 cases). None of those adsorbates had F. Against the RPA on its own structures, on Cu, Ru, Mo and TiN, r²SCAN+rVV10 bound molecules more strongly by 0.42 eV on average (44%, in 38 cases), and atoms and radicals by 0.45 eV (12%, in 17). rev-vdW-DF2 did so by 21% and 13%. In 70 random cases, two searches that were at least as thorough as this one differed by over 0.05 eV in five (by up to 1.2 eV, or about 50%), and in a sixth only one of them found a minimum with the molecule whole. So a lower structure is missed in a few per cent or more. In 25 cases, 1.3 to 2 times the area moved the energy by 0.02 eV on average (1%), and 0.19 at most. On ten metallic faces two more held layers moved CO's and O's energies by 0.06 eV on average (2%), and by 0.13 at most.", "notes": ["The energies here count from the unsheared slab, with the crystal's own stacking."], "adsorption_energy_eV": {"r²SCAN+rVV10": -0.32, "rev-vdW-DF2": -0.21, "vdW-DF2": -0.25}, "agreement": "The 3 functionals agree on the sign. They span 0.11 eV, or 34% of r²SCAN+rVV10's value.", "in_r²SCAN+rVV10": {"geometry": {"about": "A bond here is a distance within 0.4 Å of the sum of two covalent radii, or 0.3 Å with H.", "binding": "No atom of it is within bonding distance of the surface, and it has no ordinary hydrogen bond.", "pair_that_comes_nearest_to_a_bond_ang": {"adsorbate F to surface Pt": 3.21}, "height_of_its_lowest_F_over_the_outermost_Pt_ang": 3.12, "its_most_changed_bonds_free_and_adsorbed_ang": {"S–F": [[1.574, 1.578], [1.574, 1.578], [1.574, 1.578], [1.574, 1.572]]}, "largest_move_in_the_slab_but_for_H_ang": {"Pt": 0.01}, "shortest_distance_to_its_periodic_images_ang": 8.71}, "parts_of_the_energy_eV": {"straining_the_slab": 0.0, "straining_the_adsorbate": 0.0, "joining_the_two_in_those_shapes": -0.32}, "rVV10's_term_within_the_whole_eV": -0.26, "bader_charges_e": {"net_on_the_adsorbate's_atoms": -0.04}, "dipole_of_the_free_adsorbate_debye": 0.0, "work_function_clean_and_covered_eV": [5.82, 5.69], "d_band_centre_of_the_clean_site_from_the_fermi_level_eV": {"Pt": -2.36}, "structure": {"about": "In Å, from the slab's nearest atom, with z along the outward normal.", "cell_ang": [[11.102, 0.0, 0.0], [-5.551, 9.615, 0.0], [0.0, 0.0, 28.0]], "adsorbate": ["S -1.44 -0.72 4.04", "F -0.75 -1.80 4.95", "F -0.86 0.43 4.95", "F -2.73 -0.78 4.94", "F -0.15 -0.66 3.14", "F -2.03 -1.86 3.13", "F -2.13 0.36 3.12"], "nearest_atoms_of_the_slab": ["Pt 0.00 0.00 0.00", "Pt -2.78 0.00 0.00", "Pt -1.39 -2.41 0.00", "Pt -1.39 2.40 0.01", "Pt -4.17 -2.41 0.01", "Pt 1.39 -2.40 0.01", "Pt -4.17 2.40 0.01", "Pt 2.77 0.00 0.01", "Pt -2.78 -4.81 0.01", "Pt -5.55 0.00 0.01"]}}, "as_the_other_functionals_relaxed_it": {"rev-vdW-DF2": {"lattice_longer_by_percent": 0.7, "distance_from_its_F_to_Pt_ang": 3.35}, "vdW-DF2": {"lattice_longer_by_percent": 4.9, "distance_from_its_F_to_Pt_ang": 3.29}}, "orbital_levels_from_the_vacuum_eV": {"about": "An empty level within 1.2 eV of the vacuum is left out.", "r²SCAN+rVV10": {"free_adsorbate": {"highest_filled": -10.69, "lowest_empty": -2.46}}}, "runs_below": "They are those on the slab with its adsorbate, and any that ran out of memory. The references' had like inputs, and are left out with their warnings. The first steps were stopped after six on purpose, which the DFT code can call a failure.", "run_times": ["relaxations with a learned potential, and not DFT (71 atoms): 23 s on one shared H100.", "search for poses with the learned potential PET-MAD-S 1.6.0 and D3 (71 atoms): 1,084 s on 16 vCPUs (AMD EPYC).", "r²SCAN+rVV10 first steps from several poses in the DFT code, 3 runs (71 atoms): 528 to 2,424 s each on 8 vCPUs (Intel Xeon).", "r²SCAN+rVV10 relaxation, 3 runs (71 atoms): 150 to 262 s each on 8 vCPUs (AMD EPYC, Intel Xeon).", "r²SCAN+rVV10 single point, 4 runs (71 atoms): 392 to 778 s each on 8 vCPUs (AMD EPYC, Intel Xeon).", "rev-vdW-DF2 relaxation (71 atoms): 674 s on 8 vCPUs (AMD EPYC).", "rev-vdW-DF2 single point (71 atoms): 260 s on 8 vCPUs (Intel Xeon).", "vdW-DF2 relaxation (71 atoms): 1,252 s on 8 vCPUs (Intel Xeon).", "vdW-DF2 single point (71 atoms): 494 s on 16 vCPUs (Intel Xeon)."]}